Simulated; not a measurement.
{"title": "Selective deposition: Ru(tmm)(CO)₃ [tricarbonyl(trimethylenemethane)ruthenium] on a layer of the inhibitor SiMe₃(NMe₂) [(dimethylamino)trimethylsilane] on bare Ta(110)", "layer": {"each_molecule_binds_by": "SiMe₃(NMe₂) → SiC₅H₁₄N* + ½ H₂", "molecules_in_the_full_cell": 2, "molecules_per_nm2": 1.6, "note": "The layer is taken as given here, whether or not it would form and last at a process's temperature."}, "notation": "A star marks what is bound to the surface, and an inhibitor's group is written as its formula in square brackets.", "series": [{"series": "Selective deposition: Ru(tmm)(CO)₃ [tricarbonyl(trimethylenemethane)ruthenium] on a layer of SiMe₃(NMe₂) [(dimethylamino)trimethylsilane] on each surface", "what_changes": "the surface"}, {"series": "Selective deposition: each precursor on a layer of SiMe₃(NMe₂) [(dimethylamino)trimethylsilane] on bare Ta(110)", "what_changes": "the precursor"}, {"series": "Selective deposition: Ru(tmm)(CO)₃ [tricarbonyl(trimethylenemethane)ruthenium] on a layer of each inhibitor on bare Ta(110)", "what_changes": "the inhibitor"}], "method": {"slab": "The slab was cut from the bulk crystal, with 4 atomic layers. The lowest 2 are held at the bulk's places. Learned potentials proposed the layer's packing. For this record DFT relaxed all but the 32 held atoms of the slab's 106 (Ta₆₄Si₂C₁₀H₂₈N₂), in a periodic cell of 11.41 by 11.41 Å at 109° (1.23 nm²) that is 27.5 Å high. Those atoms and that height are the full layer's.", "dft": "Plane-wave PAW DFT, with a cutoff of 540 eV (around which the plane waves fade out), a 3×3 mesh of k-points shifted from Γ by 0.5 and 0.5 of a step, Gaussian smearing of 0.2 eV and a dipole correction. Each gas is one molecule in a box, at the same cutoff. Structures were converged on r²SCAN+rVV10's own forces, to 0.05 eV/Å, or at worst 0.1, unless a doubt says otherwise, by our optimiser, in which a learned potential only chooses the next point. Each energy is then a single point with a search for lower electronic states, magnetic ones included. The values in optB88-vdW and rev-vdW-DF2 are such single points on r²SCAN+rVV10's structures, and not those methods' own minima or saddles.", "search": "The structures were proposed by the potential PET-MAD (PET-MAD-S 1.6, learned from r²SCAN without spin), with D3(BJ) added. For binding, the whole precursor was dropped on the layer from up to 32 starts, and the lowest were briefly annealed with the layer. A reaction's own start counts as bound too, unless the potential's way in to it has a hump that would hinder it. A lower start behind such a hump is noted, or listed as a reaction if it binds by over 1.8 eV. Each search's energies count from the lowest, in DFT, of a few forms of the layer alone, among them any lower one that it had itself made. These reactions were searched, unless a note says otherwise: the sort that is fastest on the clean face and up to two others, at the roomiest places that the layer leaves, and the likeliest of a few sorts of attack on the inhibitor. For each, the precursor was lowered into the layer from up to 32 starts, held with its bonds half made, and annealed. The lowest structures were climbed to saddles, or scanned along those bonds. Where the top was low, the precursor was also drawn back out by stages, to look for a higher point on its way in. DFT then converged the best path's top and its products, but didn't follow the path between them. A saddle has a negative curvature in DFT along the reacting bonds, and may have soft unstable motions besides. Where none was reached, the top is a structure that springs held, without the springs' energy, which can lie above or below the true saddle. Where the way in has a top too, the values are for the one whose free energy at 500 K is estimated to be higher, and each rate takes whichever is higher by its own method and temperature. A second learned potential also annealed some of the best structures, and its structure is used where DFT found that clearly lower. A lower pose or path, or another reaction altogether, may exist.", "states": "All of these are r²SCAN+rVV10's, unless a key names another method. An atom's number is its place in the cell, and a bonded neighbour is any atom within about 1.3 times the sum of the covalent radii, which at a saddle can be a mere contact. Energies count from the surface before the step, with any arriving gas far away. The dipole is the whole cell's, and is positive where its positive end is on top. The room above a site is the mean distance to the inhibitors' nearest heavy atom from points 1.5, 3 and 4.5 Å above it, each counted up to 6 Å. Positions are those of the precursor and the atoms that hold it, with the vacuum along +z.", "rates": "Rates are by transition-state theory, from each named method's energies on r²SCAN+rVV10's structures, with a value for each temperature. The spread is the range of the methods' logarithms. rev-vdW-DF2 and optB88-vdW are close kin, so their agreement shows little. Gases are ideal, with their translation, rigid rotation, symmetry number and spin. Estimated vibrations come from a rule of ours, which turns a gas's rigid motions into soft vibrations and is fitted to calculated ones, so their prefactors are only typical ones. On 919 calculated states, most of them outside that fit, it misses the free energy's thermal part by 12% on average (about 13-fold in a rate at 280 °C), and by far more with bulky ligands, so it's shifted to match a like calculated state where there is one. For a bulky precursor that is bonded or reacting on an insulator's layer, that shift instead comes from fits of ours to how tightly its structure is held, made on about 4,000 calculated states. With each face left out in turn, they miss those states' thermal part by 5% on average (about threefold in a rate at 250 °C). They're less sure in the most crowded states, and at a top that is no saddle. On a conductor's layer the same fits are used, and are less sure, since they were made on insulators. They're corrected there by half of their mean miss on the clean face, for that precursor or else for others. Every site is taken to cover 0.2 nm², to match the calculated one, to ignore its neighbours and to trap each molecule that strikes it while it's empty. Desorption follows from that by detailed balance. “At once” marks a constant over kT/h, about 10¹³ s⁻¹, where this theory fails and no spread is given. A reaction's rate is how fast an unreacted site is converted for good, if that were its only reaction. A product can fall back until its by-product leaves, or until a further step uses it up, which is assumed to take a second. Only the time that a site spends unreacted is counted, so a rate can exceed that step's. An H atom that splits off an arriving molecule on a metal is assumed not to return. The rate includes the wait for a molecule, so it can't exceed the collisions, and methods that all reach that limit may still differ on the barrier. Tunnelling, other conformers and a weakly bound molecule's free gliding are left out, so the spread isn't the whole error. These are single steps on an ideal face, and not rates of growth."}, "known_errors": ["This method's transition states missed our check against measurements: r²SCAN+rVV10 put 18 of 19, mostly of small molecules on silicon and metals, lower against the gas than experiments do, and was off by 0.38 eV on average (76% of their mean size, or 3.7 decades in a rate at 250 °C), and rev-vdW-DF2 by 0.30 eV (59%). A second check judged r²SCAN+rVV10's mean errors by pass marks that we fixed beforehand. Its measurements are mostly of small molecules, and its desorptions mostly of weakly bound ones, near 200 K. The 55 free-energy barriers to desorption from metals were 22% off, mostly too high, which passes, but is no better than guessing one value for all (rev-vdW-DF2 was 30% off, mostly too low, and misses). Without Au and Ag r²SCAN+rVV10's error is 32%, which would miss. The 31 on bare oxides and graphite were 18% off, which passes (rev-vdW-DF2 was 29% off, and misses). The 20 prefactors of desorption were 1.5 decades off, mostly too high, which only just passes, but is no better than guessing one value for all. The 16 free-energy barriers to a first reaction on metals were 26% off, mostly too low, which misses (rev-vdW-DF2 was 26% off, mostly too low, and misses). The 14 free-energy barriers to a layer's decomposition on metals were 51% off, mostly too high, which misses, and is no better than guessing one value for all (rev-vdW-DF2 was 50% off, and misses). The worst was four times too high, in a perfect layer that left its fragments no free site, and 3 more layers gave no value. The 10 chances that a precursor reacts at a collision were 4.2 decades off, too high in 8, which misses, and is no better than guessing one value for all (rev-vdW-DF2 was 4.0 decades off, too high in 8, and misses). About half of those references are our estimates from the dose that saturates a face, whereas the calculation is for its best site. The 12 chances that H₂ or CH₄ reacts at a collision with a metal were 1.6 decades off, too high in 12, which passes (rev-vdW-DF2 was 1.0 decades off, too high in 10, and passes). The 43 full layers' densities were 27% off, which misses. On metals the outcome was right for 42 of 43 molecules that react on heating, and 18 of 27 that leave whole, which misses. Another 5 of its slowest cases hadn't ended. No rate was checked for a precursor of Mo, Ru or Hf, on a native oxide, or for any precursor on a layer.", "The layer is one packing in a small periodic cell, on an ideal slab, and a missing molecule repeats in every cell. A real layer has a range of gaps, and boundaries and dirt, and can spread aside to make room. A co-reactant can also change it, as by hydrolysing a silane's remaining ligands. So these numbers don't say whether a real film grows. No barrier in a layer has been checked against a measurement.", "Forty cases on layers were searched again, from another seed and with twice the effort. In r²SCAN+rVV10, 76 bound states moved by 0.06 eV on average (5% of the binding), and three were lower by 0.2 to 0.9 eV. 126 reactions' tops moved by 0.15 eV (13% of their mean distance from the gas's level): 12 were lower by 0.2 to 1.3 eV, and 14 higher by 0.2 to 1.0. So the fastest rate at 250 °C moved over a hundredfold on 17 of 75 faces. Both searches share their potentials and their rules for sites, and can miss the same path.", "Outside the rates, energies are electronic ones, extrapolated to no smearing, with no zero-point, thermal or entropy terms and no spin–orbit coupling. They hold for this slab and coverage, and the slab's size wasn't varied for this case.", "These are calculated steps on ideal slabs, and no forecast of whether or where a film grows, even where the methods agree. A rule that we built on such steps called 22 of 50 published cases of selective deposition rightly (44%), where always saying “no selectivity” gets 25."], "on_the_full_layer": {"the_layer_alone": {"room_above_the_roomiest_site_Å": 3.7, "work_function_eV": 2.92, "dipole_e_Å": 1.43}, "binding": {"doubts": ["Some of these results are doubtful; see the notes after them."], "value": {"quantity": "adsorption energy of the whole precursor, which is negative where it binds", "eV": {"r²SCAN+rVV10": -6.75, "optB88-vdW": -5.79, "rev-vdW-DF2": -5.8}, "agreement": "The slab's 3 methods with dispersion agree on the sign, and span 0.96 eV, or 14% of r²SCAN+rVV10's value."}, "held_by": "bonding of its C to the face's Ta, bonding of its Ru to the face's Ta, bonding of its O to the face's Ta and bonding of its H to the face's Ta", "shortest_distances_Å": {"its C to the face's Ta": 2.08}, "height_of_its_Ru_above_the_undisturbed_layer's_highest_heavy_atom_Å": -2.0, "bader_charge_of_the_bound_molecule_e": -4.53, "notes_on_the_results": {"doubts": ["It counts as whole here, but has taken so much charge from the surface that it has all but reacted.", "The search moved inhibitors by up to 2.0 Å across the face, and the energies include that. No barrier to those moves was calculated, so the layer may block more than this shows."]}}, "reactions": [{"sort": "scission of one of its C–H bonds", "equation": "Ru(tmm)(CO)₃ → C₇H₅O₃Ru* + H*, by C–H scission", "outcome": "DFT converged a saddle, which in the learned potential leads from the whole precursor to the products.", "doubts": ["Some of these results are doubtful; see the notes after them."], "values": [{"quantity": "energy of the saddle, from the layer and the gas apart", "eV": {"r²SCAN+rVV10": -6.35, "optB88-vdW": -5.4, "rev-vdW-DF2": -5.43}, "agreement": "The slab's 3 methods with dispersion agree on the sign, and span 0.95 eV, or 15% of r²SCAN+rVV10's value."}, {"quantity": "barrier, from the bound precursor to the saddle", "eV": {"r²SCAN+rVV10": 0.4, "optB88-vdW": 0.38, "rev-vdW-DF2": 0.36}, "agreement": "The slab's 3 methods with dispersion span 0.04 eV, or 10% of r²SCAN+rVV10's value."}, {"quantity": "that top less the same reaction's on the clean face, each from its own reactants apart, in its own cell and at its own best site, which needn't be the same one", "eV": {"r²SCAN+rVV10": 1.37, "optB88-vdW": 0.68, "rev-vdW-DF2": 0.99}, "agreement": "The slab's 3 methods with dispersion agree on the sign, and span 0.69 eV, or 50% of r²SCAN+rVV10's value."}, {"quantity": "reaction energy with all the products on the surface, from the layer and the gas apart", "eV": {"r²SCAN+rVV10": -7.5, "optB88-vdW": -6.42, "rev-vdW-DF2": -6.44}, "agreement": "The slab's 3 methods with dispersion agree on the sign, and span 1.08 eV, or 14% of r²SCAN+rVV10's value."}], "states": [{"state": "the reaction's top", "energy_eV": -6.35, "lengths_Å": {"C108–H113": 1.56, "H113–Ta62": 1.88, "C108–Ta62": 2.2}, "height_of_its_Ru_above_the_undisturbed_layer's_highest_heavy_atom_Å": -2.0, "bonded_neighbours_Å": {"Ta62": "H113 1.88, C108 2.20, 10 Ta at 2.82 to 3.30", "C108": "H112 1.10, C109 1.43, Ta62 2.20, Ta61 2.37", "H113": "Ta62 1.88"}, "bader_charges_e": {"Ta62": 0.4, "C108": -0.6, "H113": -0.24}, "work_function_eV": 3.61, "dipole_e_Å": 0.95}, {"state": "the products on the surface", "energy_eV": -7.5, "lengths_Å": {"C108–H113": 2.98, "H113–Ta62": 2.03, "C108–Ta62": 2.21}, "height_of_its_Ru_above_the_undisturbed_layer's_highest_heavy_atom_Å": -2.0, "bonded_neighbours_Å": {"Ta62": "H113 2.03, C108 2.21, 10 Ta at 2.81 to 3.34", "C108": "H112 1.11, C109 1.45, Ta62 2.21, Ta61 2.32, Ta57 2.59", "H113": "Ta50 1.98, Ta51 2.00, Ta62 2.03"}, "bader_charges_e": {"Ta62": 0.54, "C108": -0.77, "H113": -0.59}, "work_function_eV": 3.64, "dipole_e_Å": 0.94}], "positions_Å": {"the reaction's top": "Ta49 3.84 5.29 12.88; Ta50 2.90 8.02 12.97; Ta53 -4.75 5.40 12.99; Ta56 -3.82 2.73 12.93; Ta57 -1.83 5.41 12.93; Ta59 0.01 0.00 12.94; Ta60 -1.01 2.61 12.82; Ta61 1.01 5.40 13.02; Ta62 0.02 8.09 12.99; Ta63 -0.92 10.75 12.99; Ta64 1.92 2.75 12.87; Ru107 -0.31 3.48 15.31; C108 0.23 6.80 14.77; C109 1.24 5.91 15.26; C110 2.57 6.17 14.64; C111 1.00 4.90 16.27; H112 -0.67 6.89 15.40; H113 1.05 8.12 14.56; H114 3.37 5.59 15.13; H115 2.79 7.27 14.89; H116 1.91 4.42 16.64; H117 0.40 5.26 17.11; C118 -0.65 2.64 16.90; O119 -0.90 2.01 17.85; C120 0.37 1.94 14.23; O121 1.39 1.03 14.37; C122 -2.10 3.64 14.26; O123 -3.29 4.33 14.41"}, "notes_on_the_results": {"doubts": ["The search moved inhibitors by up to 2.1 Å across the face, and the energies include that. No barrier to those moves was calculated, so the layer may block more than this shows."]}}], "not_searched": ["No further reaction was searched, since in the learned potential the precursor reacts freely with the face itself."], "note_on_the_rates": "The bound precursor hardly leaves at these temperatures, so its metal is taken up however slowly it then reacts.", "rates": {"celsius": [150, 250, 350], "gas_pressure_Pa": 10, "log10_collisions_with_a_site_per_second": [4.2, 4.2, 4.1], "the_whole_molecule": {"vibrations": "estimated", "entropy_of_adsorption_J_per_mol_K_at_250_C_and_1_bar": -245, "desorption": {"log10_prefactor_per_second_at_250_C": 20.7, "arrhenius_activation_energy_eV_at_250_C": {"r²SCAN+rVV10": 6.72, "rev-vdW-DF2": 5.76, "optB88-vdW": 5.75}, "log10_rate_constant_per_second": {"r²SCAN+rVV10": [-59.3, -44.0, -33.6], "rev-vdW-DF2": [-47.9, -34.8, -25.9], "optB88-vdW": [-47.8, -34.7, -25.8], "spread": [11.5, 9.3, 7.8]}}, "log10_share_of_sites_taken_if_it_did_not_react": {"r²SCAN+rVV10": [0.0, 0.0, 0.0], "rev-vdW-DF2": [0.0, 0.0, 0.0], "optB88-vdW": [0.0, 0.0, 0.0], "spread": [0.0, 0.0, 0.0]}}, "reactions": [{"equation": "Ru(tmm)(CO)₃ → C₇H₅O₃Ru* + H*, by C–H scission", "vibrations": "estimated", "over_its_transition_state_from_the_bound_molecule": {"log10_prefactor_per_second_at_250_C": 12.8, "arrhenius_activation_energy_eV_at_250_C": {"r²SCAN+rVV10": 0.28, "rev-vdW-DF2": 0.25, "optB88-vdW": 0.27}, "log10_rate_constant_per_second": {"r²SCAN+rVV10": [9.5, 10.1, 10.5], "rev-vdW-DF2": [9.9, 10.5, 10.8], "optB88-vdW": [9.7, 10.3, 10.7], "spread": [0.4, 0.4, 0.3]}}, "log10_reverse_rate_constant_per_second": {"r²SCAN+rVV10": [-0.4, 2.1, 3.8], "rev-vdW-DF2": [1.3, 3.5, 5.0], "optB88-vdW": [1.2, 3.4, 4.9], "spread": [1.7, 1.4, 1.2]}, "log10_chance_that_a_colliding_molecule_reacts_before_it_leaves": {"r²SCAN+rVV10": [0.0, 0.0, 0.0], "rev-vdW-DF2": [0.0, 0.0, 0.0], "optB88-vdW": [0.0, 0.0, 0.0], "spread": [0.0, 0.0, 0.0]}, "log10_rate_per_site_per_second": {"r²SCAN+rVV10": [4.2, 4.2, 4.1], "rev-vdW-DF2": [4.2, 4.2, 4.1], "optB88-vdW": [4.2, 4.2, 4.1], "spread": [0.0, 0.0, 0.0]}}]}}, "on_the_layer_with_one_molecule_missing": {"the_layer_alone": {"room_above_the_roomiest_site_Å": 5.5, "work_function_eV": 3.66, "dipole_e_Å": 0.93}, "binding": {"doubts": ["Some of these results are doubtful; see the notes after them."], "value": {"quantity": "adsorption energy of the whole precursor, which is negative where it binds", "eV": {"r²SCAN+rVV10": -8.2, "optB88-vdW": -6.76, "rev-vdW-DF2": -6.97}, "agreement": "The slab's 3 methods with dispersion agree on the sign, and span 1.44 eV, or 18% of r²SCAN+rVV10's value."}, "held_by": "bonding of its C to the face's Ta, bonding of its O to the face's Ta and bonding of its Ru to the face's Ta", "shortest_distances_Å": {"its C to the face's Ta": 2.15}, "height_of_its_Ru_above_the_undisturbed_layer's_highest_heavy_atom_Å": -2.0, "bader_charge_of_the_bound_molecule_e": -4.5, "notes_on_the_results": {"doubts": ["It counts as whole here, but has taken so much charge from the surface that it has all but reacted."]}}, "reactions": [{"sort": "scission of one of its C–H bonds", "equation": "Ru(tmm)(CO)₃ → C₇H₅O₃Ru* + H*, by C–H scission", "outcome": "DFT converged a saddle, which in the learned potential leads from the whole precursor to the products. On the way in between the inhibitors, the potential found no hump that lay above both its own top of the reaction and a level 1.1 eV under the gas.", "values": [{"quantity": "energy of the saddle, from the layer and the gas apart", "eV": {"r²SCAN+rVV10": -7.67, "optB88-vdW": -6.16, "rev-vdW-DF2": -6.43}, "agreement": "The slab's 3 methods with dispersion agree on the sign, and span 1.51 eV, or 20% of r²SCAN+rVV10's value."}, {"quantity": "barrier, from the bound precursor to the saddle", "eV": {"r²SCAN+rVV10": 0.53, "optB88-vdW": 0.6, "rev-vdW-DF2": 0.54}, "agreement": "The slab's 3 methods with dispersion span 0.07 eV, or 13% of r²SCAN+rVV10's value."}, {"quantity": "that top less the same reaction's on the clean face, each from its own reactants apart, in its own cell and at its own best site, which needn't be the same one", "eV": {"r²SCAN+rVV10": 0.06, "optB88-vdW": -0.08, "rev-vdW-DF2": -0.01}, "agreement": "The slab's 3 methods with dispersion disagree on the sign, and span 0.14 eV, about a value near zero."}, {"quantity": "reaction energy with all the products on the surface, from the layer and the gas apart", "eV": {"r²SCAN+rVV10": -8.92, "optB88-vdW": -7.34, "rev-vdW-DF2": -7.58}, "agreement": "The slab's 3 methods with dispersion agree on the sign, and span 1.58 eV, or 18% of r²SCAN+rVV10's value."}], "states": [{"state": "the reaction's top", "energy_eV": -7.67, "lengths_Å": {"C87–H92": 1.51, "H92–Ta50": 1.98, "C87–Ta50": 2.16}, "height_of_its_Ru_above_the_undisturbed_layer's_highest_heavy_atom_Å": -2.0, "bonded_neighbours_Å": {"Ta50": "H92 1.98, C87 2.16, 10 Ta at 2.84 to 3.33", "C87": "H91 1.11, C88 1.43, Ta50 2.16, Ta51 2.30", "H92": "Ta50 1.98"}, "bader_charges_e": {"Ta50": 0.34, "C87": -0.63, "H92": -0.22}, "work_function_eV": 3.66, "dipole_e_Å": 0.91}, {"state": "the products on the surface", "energy_eV": -8.92, "lengths_Å": {"C87–H92": 2.87, "H92–Ta50": 2.01, "C87–Ta50": 2.25}, "height_of_its_Ru_above_the_undisturbed_layer's_highest_heavy_atom_Å": -2.0, "bonded_neighbours_Å": {"Ta50": "H92 2.01, C87 2.25, 10 Ta at 2.80 to 3.31", "C87": "H91 1.14, C88 1.45, Ta50 2.25, Ta51 2.31, Ta62 2.37", "H92": "Ta54 1.92, Ta50 2.01, Ta55 2.06"}, "bader_charges_e": {"Ta50": 0.54, "C87": -0.79, "H92": -0.6}, "work_function_eV": 3.75, "dipole_e_Å": 0.85}], "positions_Å": {"the reaction's top": "Ta49 3.83 5.38 13.00; Ta50 2.83 8.11 13.04; Ta51 1.81 10.84 13.06; Ta52 1.03 13.56 12.85; Ta55 4.79 10.73 12.89; Ta56 3.85 13.39 12.97; Ta59 -3.80 10.74 12.98; Ta60 -4.79 13.47 12.92; Ta61 0.94 5.40 12.92; Ta63 -1.01 10.64 12.86; Ta64 -1.90 13.45 12.85; Ru86 -0.36 12.36 15.03; C87 2.47 9.41 14.73; C88 2.39 10.74 15.26; C89 3.45 11.61 14.69; C90 1.35 11.25 16.12; H91 1.98 8.59 15.29; H92 3.90 9.02 14.43; H93 3.46 12.60 15.18; H94 4.45 11.12 14.94; H95 1.69 12.04 16.80; H96 0.80 10.48 16.65; C97 -0.42 14.23 14.29; O98 -1.49 15.14 14.35; C99 -2.14 11.79 14.28; O100 -3.36 12.48 14.34; C101 -1.15 12.90 16.65; O102 -1.74 13.30 17.56"}}, {"sort": "the reaction of a pose as DFT relaxed it", "equation": "Ru(tmm)(CO)₃ → its products* (Ru–C parted)", "outcome": "A pose that the learned potential had reached from the gas, with springs keeping the precursor whole, reacted as DFT relaxed it. No barrier before that pose was searched for.", "values": [{"quantity": "reaction energy with all the products on the surface, from the layer and the gas apart", "eV": {"r²SCAN+rVV10": -6.81, "optB88-vdW": -5.63, "rev-vdW-DF2": -5.78}, "agreement": "The slab's 3 methods with dispersion agree on the sign, and span 1.18 eV, or 17% of r²SCAN+rVV10's value."}], "states": [{"state": "the products on the surface", "energy_eV": -6.81, "height_of_its_Ru_above_the_undisturbed_layer's_highest_heavy_atom_Å": -2.0, "bonded_neighbours_Å": {"Ru86": "C99 2.07, C88 2.08, C90 2.22, C97 2.22, C87 2.22, C89 2.28, C101 2.33, Ta49 2.69, Ta50 2.97, Ta54 3.03, Ta53 3.38"}, "bader_charges_e": {"Ru86": 0.54}, "work_function_eV": 3.58, "dipole_e_Å": 0.98}]}], "not_searched": ["No further reaction was searched, since in the learned potential the precursor reacts freely with the face itself."], "note_on_the_rates": "The bound precursor hardly leaves at these temperatures, so its metal is taken up however slowly it then reacts.", "rates": {"celsius": [150, 250, 350], "gas_pressure_Pa": 10, "log10_collisions_with_a_site_per_second": [4.2, 4.2, 4.1], "the_whole_molecule": {"vibrations": "estimated", "entropy_of_adsorption_J_per_mol_K_at_250_C_and_1_bar": -226, "desorption": {"log10_prefactor_per_second_at_250_C": 19.7, "arrhenius_activation_energy_eV_at_250_C": {"r²SCAN+rVV10": 8.24, "rev-vdW-DF2": 7.02, "optB88-vdW": 6.81}, "log10_rate_constant_per_second": {"r²SCAN+rVV10": [-78.4, -59.7, -46.9], "rev-vdW-DF2": [-63.9, -47.9, -37.0], "optB88-vdW": [-61.4, -45.8, -35.3], "spread": [17.0, 13.9, 11.6]}}, "log10_share_of_sites_taken_if_it_did_not_react": {"r²SCAN+rVV10": [0.0, 0.0, 0.0], "rev-vdW-DF2": [0.0, 0.0, 0.0], "optB88-vdW": [0.0, 0.0, 0.0], "spread": [0.0, 0.0, 0.0]}}, "reactions": [{"equation": "Ru(tmm)(CO)₃ → C₇H₅O₃Ru* + H*, by C–H scission", "vibrations": "estimated", "over_its_transition_state_from_the_bound_molecule": {"log10_prefactor_per_second_at_250_C": 12.4, "arrhenius_activation_energy_eV_at_250_C": {"r²SCAN+rVV10": 0.39, "rev-vdW-DF2": 0.4, "optB88-vdW": 0.46}, "log10_rate_constant_per_second": {"r²SCAN+rVV10": [7.8, 8.7, 9.3], "rev-vdW-DF2": [7.7, 8.6, 9.2], "optB88-vdW": [6.9, 8.0, 8.7], "spread": [0.9, 0.7, 0.6]}}, "log10_reverse_rate_constant_per_second": {"r²SCAN+rVV10": [-1.8, 0.9, 2.8], "rev-vdW-DF2": [-0.5, 2.0, 3.7], "optB88-vdW": [-0.9, 1.6, 3.4], "spread": [1.3, 1.1, 0.9]}, "log10_chance_that_a_colliding_molecule_reacts_before_it_leaves": {"r²SCAN+rVV10": [0.0, 0.0, 0.0], "rev-vdW-DF2": [0.0, 0.0, 0.0], "optB88-vdW": [0.0, 0.0, 0.0], "spread": [0.0, 0.0, 0.0]}, "log10_rate_per_site_per_second_if_it_were_the_only_reaction": {"r²SCAN+rVV10": [4.2, 4.2, 4.1], "rev-vdW-DF2": [4.2, 4.2, 4.1], "optB88-vdW": [4.2, 4.2, 4.1], "spread": [0.0, 0.0, 0.0]}}, {"equation": "Ru(tmm)(CO)₃ → its products* (Ru–C parted)", "note": "No barrier was found on the path to its product. By r²SCAN+rVV10 at 150 °C its product mostly falls back, so its rate rests on the assumed further step, and would be higher if that is quicker.", "vibrations": "estimated", "log10_rate_per_site_per_second_if_it_were_the_only_reaction": {"r²SCAN+rVV10": [-18.6, -15.4, -13.1], "rev-vdW-DF2": [-16.4, -13.6, -11.6], "optB88-vdW": [-15.7, -13.0, -11.1], "spread": [2.9, 2.4, 2.0]}}]}}, "run_times": ["annealing of the layer with the learned potential PET-MAD and D3(BJ), 2 runs (85 to 106 atoms): 264 to 325 s each on 16 vCPUs (AMD EPYC).", "search for the precursor's poses on the layer with the learned potential PET-MAD and D3(BJ), 2 runs (102 to 123 atoms): 393 to 542 s each on 16 vCPUs (AMD EPYC, Intel Xeon).", "search for the precursor's reaction in the layer with the learned potential PET-MAD and D3(BJ), 2 runs (102 to 123 atoms): 1,093 to 3,201 s each on 16 vCPUs (AMD EPYC).", "r²SCAN+rVV10 relaxation of a molecule in the DFT code, with the learned potential PET-MAD choosing the steps (17 atoms): 42 s on 8 vCPUs (AMD EPYC).", "r²SCAN+rVV10 single point of a molecule in the DFT code, with a search for lower electronic states (17 atoms): 45 s on 8 vCPUs (AMD EPYC).", "r²SCAN+rVV10 relaxation, with the learned potential PET-MAD choosing the steps, 8 runs (85 to 123 atoms): 178 to 684 s each on 16 vCPUs (AMD EPYC, Intel Xeon).", "anneals by molecular dynamics, and relaxations with a learned potential, and not DFT, 4 runs (102 to 123 atoms): 65 to 145 s each on one shared H100.", "a run of the DFT code that needed more memory, 10 runs (106 to 123 atoms): 390 to 1,532 s each on 16 vCPUs (AMD EPYC, Intel Xeon).", "r²SCAN+rVV10 single point, with a search for lower electronic states, 4 runs (106 to 123 atoms): 858 to 1,777 s each on 32 vCPUs (AMD EPYC, Intel Xeon).", "r²SCAN+rVV10 search for a saddle in the DFT code, with the learned potential PET-MAD choosing the steps, 3 runs (102 to 123 atoms): 590 to 928 s each on 16 vCPUs (AMD EPYC, Intel Xeon).", "rev-vdW-DF2 single point, with a search for lower electronic states, 6 runs (85 to 106 atoms): 782 to 1,225 s each on 16 vCPUs (AMD EPYC, Intel Xeon).", "optB88-vdW single point, with a search for lower electronic states, 6 runs (85 to 106 atoms): 831 to 1,850 s each on 16 vCPUs (AMD EPYC, Intel Xeon).", "rev-vdW-DF2 single point of a molecule in the DFT code, with a search for lower electronic states (17 atoms): 36 s on 8 vCPUs (AMD EPYC).", "optB88-vdW single point of a molecule in the DFT code, with a search for lower electronic states (17 atoms): 38 s on 8 vCPUs (AMD EPYC).", "rev-vdW-DF2 single point, with a search for lower electronic states, 3 runs (123 atoms): 482 to 1,438 s each on 32 vCPUs (AMD EPYC, Intel Xeon).", "optB88-vdW single point, with a search for lower electronic states, 3 runs (123 atoms): 621 to 942 s each on 32 vCPUs (AMD EPYC, Intel Xeon).", "r²SCAN+rVV10 single point, with a search for lower electronic states, 5 runs (85 to 102 atoms): 1,622 to 4,060 s each on 16 vCPUs (AMD EPYC, Intel Xeon)."]}